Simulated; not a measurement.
{"formula": "La6RuGa2", "space_group": "P-62m", "property": "relaxed structure and formation energy", "method": {"name": "r²SCAN", "program": "dft", "known_error": "On alloys and other crystals with few anions or none in our tests, it missed measured formation enthalpies by 0.05 eV per atom and volumes by 1.5% on average. Its competing phases and elements may have used any of our builds. Put on one zero, their energies agreed within 0.13 meV per atom in nine of ten, but about one magnetic run in fifty ended in another state."}, "notes": ["A learned potential took the relaxation's first steps, and DFT finished it. No distortion of lower symmetry was looked for, except any that an order of spins or orbitals brings, so the crystal may be unstable against one.", "The hull is built from a list of measured and predicted phases of these elements, in the same method. Most of those were relaxed by a learned potential and then loosely by DFT, which in a few left the potential's cell as it was.", "In our tests the cohesive energies of 22 transition metals missed by 0.4 eV per atom on average, and a compound carries its elements' errors in proportion.", "The states at the Fermi level are averaged over about 0.1 eV.", "A label such as La1 counts that element's sites, in the structure's order.", "The formation energy is relative to double hcp La, hcp Ru and α-Ga.", "Our list of phases has no other structure of this formula, so none was compared."], "values": {"formation_energy_eV_per_atom": -0.413, "energy_above_hull_meV_per_atom": 37, "cohesive_energy_eV_per_atom": 4.36, "band_gap_eV": 0.0, "states_at_fermi_level_per_eV_per_atom": 0.93, "unenhanced_sommerfeld_coefficient_mJ_per_K2_per_mol_of_atoms": 2.2, "density_g_per_cm3": 6.8, "volume_Å3_per_atom": 29.12, "magnetic_order": "none", "dimensions_of_bonding": 3, "is_polar": false, "nearest_neighbours_Å": {"La–Ru": 3.01, "La–Ga": 3.16}, "neighbours": {"La1": "4 Ga at 3.35 Å, 1 Ru at 3.38 Å and 6 La (2 at 3.62 and 4 at 3.72 Å)", "La2": "2 Ru at 3.01 Å, 2 Ga at 3.16 Å and 8 La (2 at 3.38, 2 at 3.62 and 4 at 3.72 Å)", "Ru": "9 La (6 at 3.01 and 3 at 3.38 Å)", "Ga": "9 La (3 at 3.16 and 6 at 3.35 Å) [tricapped trigonal prism]"}, "lowest_mixture_of_other_formulas": [{"formula": "La5Ga3", "space_group": "P4/ncc", "share_of_atoms": 0.444, "formation_energy_eV_per_atom": -0.557, "structure_is_from": "the Materials Project"}, {"formula": "La4Ru", "space_group": "I4_1/amd", "share_of_atoms": 0.278, "formation_energy_eV_per_atom": -0.244, "structure_is_from": "Alexandria"}, {"formula": "La3RuGa", "space_group": "Pnma", "share_of_atoms": 0.278, "formation_energy_eV_per_atom": -0.484, "structure_is_by_analogy": true}], "energy_above_that_mixture_meV_per_atom": 37}, "structure": {"cell": {"a": 8.139, "c": 4.568}, "sites": [["La", "3f", 0.4154, 0, 0], ["La", "3g", 0.76, 0, 0.5], ["Ru", "1a", 0, 0, 0], ["Ga", "2d", "1/3", "2/3", 0.5]], "relaxed_in": "r²SCAN", "before_relaxation": {"source": "a calculated one from the Alexandria database", "space_group": "P-62m", "cell": {"a": 8.198, "c": 4.508}, "sites": [["La", "3f", 0.4132, 0, 0], ["La", "3g", 0.7571, 0, 0.5], ["Ru", "1a", 0, 0, 0], ["Ga", "2d", "1/3", "2/3", 0.5]]}}, "notes_on_the_results": {"notes": ["No lower state came from starting with parallel or opposed spins."]}, "run_times": {"relaxation_and_ground_state": ["The learned potential PET-MAD, first guess at the structure, which DFT may not use (9 atoms): 13 s on 4 vCPUs (AMD EPYC).", "r²SCAN single point, 16 runs (9 atoms): from 16 s (200 k-points, light settings) to 1.7 min (200 k-points, spin-polarised, light settings) on 4 vCPUs (AMD EPYC), summing to 14 min.", "r²SCAN single point, 2 runs (18 atoms, spin-polarised, light settings): 40 s (100 k-points) and 86 s (144 k-points) on 16 vCPUs (AMD EPYC).", "r²SCAN relaxation (9 atoms, 225 k-points, 6 steps): 17 s on 16 vCPUs (AMD EPYC).", "r²SCAN relaxation (9 atoms, 200 k-points, 2 steps): 26 s on 4 vCPUs (AMD EPYC).", "r²SCAN single point with band energies (9 atoms, 225 k-points, bands at 98 k-points): 18 s on 16 vCPUs (AMD EPYC).", "Together these used 1.7 vCPU-hours."]}}